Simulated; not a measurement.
{"formula": "Au7Sn", "space_group": "C2/m", "property": "Mössbauer parameters", "of": {"nucleus": "119Sn"}, "method": {"name": "r²SCAN", "program": "dft", "known_error": "In our tests its isomer shifts missed 27 measured ones by 0.12 mm/s on average, and its splittings were typically a quarter off, and too large for tin(II)."}, "notes": ["The parameters are for atoms at rest. Velocities are for the γ ray of 23.87 keV. The splitting has the sign of eQVzz, for the excited level's tabulated quadrupole moment Q of −132 mb (Stone, IAEA, INDC(NDS)-0833, 2021).", "The isomer shift is against CaSnO₃ or SnO₂, from the density at the nucleus by a straight line that is fitted to the measured shifts of 27 sites. How well it ranks similar crystals hasn't been tested.", "Spin–orbit coupling is left out, which can move the gradients at and beside Au and Sn. In our tests it moved some heavy elements' by next to nothing, and Bi's in Bi₂Se₃ by over half."], "values": {"sites": {"Sn": {"isomer_shift_mm_per_s": 2.27, "quadrupole_splitting_mm_per_s": -0.19, "Vzz_1e21_V_per_m2": 2.15, "asymmetry": 0.75, "Vzz_axis": "at 54° to its shortest bond (to Au)"}}}, "structure": {"cell": {"a": 9.425, "b": 4.186, "c": 8.19, "beta": 115.54}, "sites": [["Au", "2a", 0, 0, 0], ["Au", "4i", 0.2456, 0, 0.3691], ["Au", "4i", 0.2522, 0, 0.8788], ["Au", "4i", 0.4996, 0, 0.2472], ["Sn", "2c", 0, 0, 0.5]], "relaxed_in": "r²SCAN", "starting_structure": "a calculated one from the Alexandria database"}, "ground_state": {"method": "r²SCAN", "program": "dft", "energy_above_hull_meV_per_atom": 40, "magnetic_order": "none"}, "notes_on_the_results": {"notes": ["At Sn, a coarser mesh of k-points changes the quadrupole splitting by 0.01 mm/s.", "By Löwdin's projections, Sn's valence shell holds 1.70 s and 2.90 p electrons, of which the p orbital along the axis of Vzz holds 0.97 electrons, and the two across it 0.97 each on average. These counts move charge from anions to cations, so they compare only between sites with like neighbours, and to about 0.03 electron. In our tests an imbalance of under 0.2 electron followed the gradient poorly. In a few test crystals an s electron was worth about +3.6 mm/s of shift, and a p electron −0.4.", "The remaining notes are on the crystal's structure and ground state.", "The crystal's relaxation began in space group P-1 with 8 atoms in the primitive cell, and ended within 0.03 Å of the higher symmetry of space group C2/m."]}, "run_times": {"this_property": ["r²SCAN single point with electric field gradients, 2 runs (8 atoms): 31 s (1,320 k-points) and 56 s (2,880 k-points) on 16 vCPUs (AMD EPYC).", "r²SCAN single point (8 atoms, 600 k-points): 21 s on 16 vCPUs (AMD EPYC).", "Together these used 29 vCPU-minutes."]}}